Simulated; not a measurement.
{"formula": "Ti2NiP", "space_group": "P2_1/m", "property": "relaxed structure and formation energy", "method": {"name": "r²SCAN", "program": "dft", "known_error": "On compounds other than oxides and halides in our tests, it missed measured formation enthalpies by 0.06 eV per atom and volumes by 1.6% on average. Its competing phases and elements may have used any of our builds. Put on one zero, their energies agreed within 0.13 meV per atom in nine of ten, but about one magnetic run in fifty ended in another state."}, "notes": ["A learned potential took the relaxation's first steps, and DFT finished it. No distortion of lower symmetry was looked for, except any that an order of spins or orbitals brings, so the crystal may be unstable against one.", "The hull is built from a list of measured and predicted phases of these elements, in the same method. Most of those were relaxed by a learned potential and then loosely by DFT, which in a few left the potential's cell as it was.", "In our tests the cohesive energies of 22 transition metals missed by 0.4 eV per atom on average, and a compound carries its elements' errors in proportion.", "The states at the Fermi level are averaged over about 0.1 eV.", "A label such as Ti1 counts that element's sites, in the structure's order.", "The formation energy is relative to ω-Ti (lower in r²SCAN than its usual form), ferromagnetic fcc Ni and black P (measured enthalpies usually start from red P or else from white P, which lies higher).", "Our list of phases has no other structure of this formula, so none was compared."], "values": {"formation_energy_eV_per_atom": -0.947, "energy_above_hull_meV_per_atom": 38, "cohesive_energy_eV_per_atom": 5.3, "band_gap_eV": 0.0, "states_at_fermi_level_per_eV_per_atom": 0.61, "unenhanced_sommerfeld_coefficient_mJ_per_K2_per_mol_of_atoms": 1.44, "density_g_per_cm3": 5.55, "volume_Å3_per_atom": 13.88, "magnetic_order": "none", "dimensions_of_bonding": 3, "is_polar": false, "nearest_neighbours_Å": {"Ni–P": 2.24, "Ti–Ni": 2.5, "Ti–P": 2.53}, "neighbours": {"Ti1": "4 Ni (1 at 2.50, 2 at 2.51 and 1 at 2.67 Å), 3 P (2 at 2.56 and 1 at 2.71 Å) and 6 Ti (2 at 3.10, 2 at 3.11 and 2 at 3.20 Å)", "Ti2": "4 P (2 at 2.53, 1 at 2.54 and 1 at 2.67 Å), 3 Ni (2 at 2.58 and 1 at 2.73 Å) and 10 Ti at 3.11 to 3.52 Å", "Ni": "2 P at 2.24 Å (101° apart) and 7 Ti at 2.50 to 2.73 Å", "P": "2 Ni at 2.24 Å (101° apart) and 7 Ti at 2.53 to 2.71 Å"}, "shortest_distances_of_other_pairs_Å": {"Ni–Ni": 3.46}, "lowest_mixture_of_other_formulas": [{"formula": "Ti7P4", "space_group": "C2/m", "share_of_atoms": 0.635, "formation_energy_eV_per_atom": -1.225, "structure_is_from": "the Materials Project"}, {"formula": "TiNi3", "space_group": "P6_3/mmc", "share_of_atoms": 0.308, "formation_energy_eV_per_atom": -0.465, "structure_is_from": "the Materials Project"}, {"formula": "TiNiP", "space_group": "Pnma", "share_of_atoms": 0.058, "formation_energy_eV_per_atom": -1.131, "structure_is_from": "the Materials Project"}], "energy_above_that_mixture_meV_per_atom": 38}, "structure": {"cell": {"a": 4.89, "b": 3.462, "c": 6.971, "beta": 109.75}, "sites": [["Ti", "2e", 0.2205, 0.25, 0.4261], ["Ti", "2e", 0.7172, 0.25, 0.9271], ["Ni", "2e", 0.6396, 0.25, 0.2973], ["P", "2e", 0.138, 0.25, 0.7915]], "relaxed_in": "r²SCAN", "before_relaxation": {"source": "a calculated one from the Alexandria database", "space_group": "P2_1/m", "cell": {"a": 4.915, "b": 3.498, "c": 6.978, "beta": 110.24}, "sites": [["Ti", "2e", 0.2198, 0.25, 0.4249], ["Ti", "2e", 0.7196, 0.25, 0.9264], ["Ni", "2e", 0.6403, 0.25, 0.2976], ["P", "2e", 0.1383, 0.25, 0.7919]]}}, "notes_on_the_results": {"notes": ["Through its 3 P, Ti1 shares edges with 3 Ti, and corners with 12 Ti (Ti–P–Ti 75 to 151°). Through its 4 P, Ti2 shares edges with 5 Ti, and corners with 14 Ti (Ti–P–Ti 75 to 151°). That count leaves out Ni.", "The relaxed crystal is itself among the listed phases, one built by analogy with a form of Hf₂NiP.", "No lower state came from starting with parallel or opposed spins."]}, "run_times": {"relaxation_and_ground_state": ["The learned potential PET-OMat, first guess at the structure, which DFT may not use (8 atoms): 9 s on 4 vCPUs (AMD EPYC).", "r²SCAN single point, 9 runs (8 atoms): from 10 s (270 k-points, light settings) to 27 s (270 k-points, spin-polarised, light settings) on 4 vCPUs (AMD EPYC), summing to 2.6 min.", "r²SCAN single point, 3 runs: from 10 s to 18 s (both of those: 16 atoms, 150 k-points, spin-polarised, light settings) on 16 vCPUs (AMD EPYC), summing to 39 s.", "r²SCAN relaxation (8 atoms, 336 k-points, 5 steps): 13 s on 16 vCPUs (AMD EPYC).", "r²SCAN single point with band energies (8 atoms, 378 k-points, bands at 530 k-points): 12 s on 16 vCPUs (AMD EPYC).", "Together these used 28 vCPU-minutes."]}}